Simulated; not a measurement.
{"step": "CH3C* → CH3* + C*", "face": "β-Mo₂N(001)", "about": "Part of a network of reactions for the thermal atomic layer deposition of Mo2N on itself. The slab was cut from the crystal at rev-vdW-DF2's lattice (a = 4.244, c = 7.987 Å), and is 10.3 Å thick, with its lowest 67% of atoms held and Mo and N outermost. In rev-vdW-DF2 it had the lowest surface energy of 12 endings with the film's own formula, of 8 low-index faces that aren't polar, each in its smallest cell. In rev-vdW-DF2's tests of this slab with Cl, CO and an adatom, a finer k-mesh than the energies' moved an energy of adsorption by up to 0.03 eV (1.3%), a wider cell (where the site was the same) by 0.01 eV (0.4%), and more held layers by 0.01 eV (0.6%), where the percentages are of those energies' mean size. In rev-vdW-DF2 3.5% of the bulk crystal's phonon modes are imaginary, down to 125i cm⁻¹, so it may distort, though this slab didn't. By that functional's static energies this ending would take up more N wherever the film is stable, so a lone fragment here binds to a face that would probably be partly covered. Vibrations are taken on a rigid slab, so by the reduced mass the stretch of a bond to one of its N, other than H's, can be a quarter or more too low. The film is taken to be this form of the crystal, though it may grow in another, or be amorphous.", "method": "Plane-wave PAW DFT in our DFT code. rev-vdW-DF2 made the structures and vibrations, from starts that learned potentials proposed, and r²SCAN+rVV10, optB88-vdW and RPBE are single points on those structures. optB88-vdW is close kin to rev-vdW-DF2, so their agreement shows little, and RPBE has no dispersion, so it binds large fragments too weakly. A star marks what is adsorbed. Each fragment is alone in its cell on a clean face, where a film that grows is crowded and rough. Energies are electronic, with no zero-point energy unless they say so. The slab is Mo72N36, with its lowest 72 atoms held, in a cell of 1.08 nm² by 27.5 Å, with a dipole correction. Its k-mesh is 2×2 shifted for structures and 3×3 shifted for energies, which are extrapolated from a Gaussian smearing of 0.2 eV. Each energy had a search for lower electronic states. rev-vdW-DF2's also tested for a magnet, and the other methods have spin only where it found one. Wavenumbers are with the slab held still, so by the reduced mass the stretch of a bond to one of its atoms is too low, by up to about half where that atom is much the lighter. Reactants and products are each at their lowest found, and apart, from runs that aren't among those timed here. Atoms count as bonded within 1.22 times the sum of their covalent radii plus 0.1 Å, and hollows of different stacking aren't told apart.", "search": "The learned potential PET-MAD began 18 scans and 40 guesses with the bonds half made, and refined the lowest, which it also tried at 24 other places. Another learned potential climbed from 32 copies of the lowest tops. DFT tried 3 of the lowest paths, and a lower one may exist. Moves between sites and conformers are taken to be faster than the step. One calculator jumped between all these structures, which is the likely cause of any warning on its trajectory's energy.", "known_errors": ["Against 15 barriers of small molecules on Ru, Rh, Ir and NiAl, derived from measurements (three are those of functionals that match molecular beams, one of them RPBE), the mean absolute error was 0.41 eV (46% of the mean size) in rev-vdW-DF2, 0.50 (55%) in r²SCAN+rVV10, 0.35 (39%) in optB88-vdW and 0.16 (18%) in RPBE. On average rev-vdW-DF2 put the 7 from the gas 0.56 eV (77%) too low, the 5 splittings on the surface 0.29 eV (31%) too low and the 3 recombinations 0.28 eV (22%) too high. In rev-vdW-DF2, 29 differences between them of over 0.2 eV (0.87 on average) were 58% off, and 86% had the right sign. So rev-vdW-DF2 missed our pass mark (0.2 eV and 25%, with differences under 50% off and 85% right in sign). RPBE met it. Trends between faces are barely tested. No measured case had a halogen, a precursor or a large ligand, or was on Mo or a silicide.", "A random 162 steps were searched again on PET-MAD alone, about three times as hard and from another seed. In rev-vdW-DF2 its top was over 0.1 eV lower (about 14% of a typical barrier) in 24, and that much higher in 11. Only 10 of the lower ones were converged saddles that lead to the products, and those were at most 0.5 eV lower.", "As a test of the program alone, VASP made r²SCAN+rVV10 single points on the same structures for 1099 steps of smaller fragments without spin. Its barriers differed from our DFT code's by a mean 0.004 eV (0.6% of their mean size), and by at most 0.03."], "outcome": "The top is a saddle that was converged on DFT's forces, with a negative curvature along its mode. DFT relaxations from its two sides gave the structures before and after it. Those could stop at 0.05 eV/Å, so either may be a shelf and no true minimum.", "top_above_the_reactants_eV": {"rev-vdW-DF2": 0.78, "r²SCAN+rVV10": 0.83, "optB88-vdW": 0.79, "RPBE": 0.77, "range": "0.06 eV, 8% of their mean size (0.05 eV without RPBE)"}, "reaction_energy_eV": {"rev-vdW-DF2": -0.18, "r²SCAN+rVV10": -0.21, "optB88-vdW": -0.18, "RPBE": -0.09, "range": "0.12 eV, 73% of their mean size (0.03 eV without RPBE)", "signs": "agree"}, "rates": {"about": "By transition-state theory, at kT/h over the highest in free energy of the top and the two sides, with no tunnelling, diffusion or count of equivalent paths. Where two fragments meet, a constant is per site, and is to be multiplied by both coverages. The adsorbate's atoms vibrate harmonically on a rigid slab, with imaginary modes and those under 50 cm⁻¹ raised to that, which understates the entropy of what is loosely bound.", "°C": [200, 300, 400], "forward": {"rev-vdW-DF2_zero_point_change_to_the_top_eV": -0.07, "rev-vdW-DF2_prefactor_over_the_top_at_300_°C_per_s": "5.3e+13", "log10_rate_constant_per_s": {"rev-vdW-DF2": [6.0, 7.4, 8.5], "r²SCAN+rVV10": [5.6, 7.1, 8.1], "optB88-vdW": [6.0, 7.4, 8.4], "RPBE": [6.2, 7.6, 8.6], "range": [0.6, 0.5, 0.5], "range_without_RPBE": [0.4, 0.3, 0.4]}}, "backward": {"rev-vdW-DF2_zero_point_change_to_the_top_eV": 0.0, "rev-vdW-DF2_prefactor_over_the_top_at_300_°C_per_s": "2.5e+13", "log10_rate_constant_per_s": {"rev-vdW-DF2": [3.0, 4.9, 6.2], "r²SCAN+rVV10": [2.3, 4.3, 5.7], "optB88-vdW": [3.0, 4.8, 6.1], "RPBE": [4.2, 5.8, 7.0], "range": [1.9, 1.5, 1.3], "range_without_RPBE": [0.7, 0.6, 0.5]}}}, "in_rev-vdW-DF2": {"apart": {"CH3C*": "C to 4 Mo; C to 1 Mo; H to 1 Mo", "CH3*": "C to 2 Mo; H to 1 Mo", "C*": "C to 5 Mo"}, "along_the_path": {"before": {"eV_against_the_top_on_the_structures_mesh": -0.79, "parting_C1–C2_Å": 1.51, "bonded": "C to 4 Mo; C to 1 Mo; H to 1 Mo"}, "top": {"eV_against_the_top_on_the_structures_mesh": 0.0, "parting_C1–C2_Å": 2.03, "bonded": "C to 5 Mo; C to 1 Mo"}, "after": {"eV_against_the_top_on_the_structures_mesh": -0.91, "parting_C1–C2_Å": 3.03, "bonded": "C to 5 Mo; C to 1 Mo"}}, "at_the_top": {"bonds_to_the_slab_Å": {"C1–Mo(s)": [2.07, 2.14, 2.14, 2.2, 2.64], "C2–Mo(s)": [2.37]}, "own_bonds_Å": {"C2–H3": 1.09, "C2–H4": 1.09, "C2–H5": 1.11}, "bader_charge_e": -1.18, "bader_charges_e": {"C1": -1.02, "C2": -0.22, "H3": 0.02, "H4": 0.02, "H5": 0.01}, "work_function_eV": {"clean": 4.15, "with_it": 4.07}, "d_band_centre_of_the_bonded_atoms_when_clean_eV": -0.33, "largest_move_of_a_slab_atom_Å": 0.17, "wavenumbers_cm-1": "543i 31 157 220 329 536 544 641 773 1123 1345 1388 2810 3026 3093", "structure_Å": "C1 0.00 0.00 0.49; C2 -0.92 -0.90 2.06; H3 -1.32 0.00 2.54; H4 -0.01 -1.26 2.55; H5 -1.69 -1.70 2.12; Mo(s) 0.07 0.07 -2.14; Mo(s) -1.38 -1.37 -0.22; Mo(s) 1.47 1.46 -0.23; Mo(s) -1.32 1.50 -0.26; Mo(s) 1.49 -1.33 -0.26"}}, "run_times": ["a search for a fragment's poses with the learned potential PET-MAD (113 atoms): 285 s on 16 vCPUs (Intel Xeon).", "a search for a step's saddles with the learned potential PET-MAD (113 atoms): 1,618 s on 16 vCPUs (Intel Xeon).", "rev-vdW-DF2 search for a saddle and its ends in our DFT code, with the learned potential PET-MAD choosing the steps, 2 runs (113 atoms): 722 to 931 s each on 16 vCPUs (AMD EPYC).", "rev-vdW-DF2 relaxation of a slab in our DFT code (108 atoms): 56 s on 16 vCPUs (AMD EPYC).", "rev-vdW-DF2 single point on a slab in our DFT code, with a search for lower electronic states, 3 runs (108 to 113 atoms): 31 to 1,487 s each on 16 vCPUs (AMD EPYC, Intel Xeon).", "r²SCAN+rVV10 single point on a slab in our DFT code, with a search for lower electronic states, 2 runs (108 to 113 atoms): 227 to 558 s each on 16 vCPUs (AMD EPYC, Intel Xeon).", "optB88-vdW single point on a slab in our DFT code, with a search for lower electronic states, 2 runs (108 to 113 atoms): 95 to 175 s each on 16 vCPUs (Intel Xeon).", "RPBE single point on a slab in our DFT code, with a search for lower electronic states, 2 runs (108 to 113 atoms): 60 to 122 s each on 16 vCPUs (Intel Xeon).", "searches for saddles and their ends with a learned potential, and not DFT (113 atoms): 32 s on one shared H100.", "rev-vdW-DF2 force constants of an adsorbate by finite differences in our DFT code (113 atoms): 1,814 s on 16 vCPUs (Intel Xeon)."]}